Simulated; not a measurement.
{"formula": "CuAlO2", "space_group": "R-3m", "property": "point defect", "of": {"defect": "O vacancy"}, "method": {"name": "HSE06 supercell at one k-point, with the atoms held where r²SCAN left them after a search in PBEsol, and corrected for its size", "program": "VASP 6.6.1, with our DFT code for the band gap and the permittivities, and pydefect 0.10.1 for the correction", "known_error": "Seven anion vacancies' levels were 0.5 eV from measured ones on average."}, "notes": ["Charges from +2 to 0 were calculated, in a supercell of 80 atoms whose images lie 9.9 Å apart. There, at one mean-value k-point, away from Γ, VASP relaxed seven defect structures with PBEsol, and then, with r²SCAN, the best at each charge that the defect held. A relaxation stops, often at its first step in the second functional, once it is predicted to gain under 4 meV more in the first or 8 meV in the second, and that gain is counted. One that runs out of steps may have up to 50 meV left. The size correction (after Kumagai and Oba) uses a static permittivity of 6.7 to 10.2 by axis.", "The remaining notes are on the crystal's structure and ground state.", "r²SCAN puts Cu's and Ag's filled d levels too high, so such a compound's gap is typically 0.8 to 1.5 eV too narrow, and can close."], "caution": "Some of these results are doubtful; see the notes after them.", "values": {"host_band_gap_eV": 3.48, "stable_charges": [2, 1, 0], "further_charges_may_be_stable": true, "transition_levels": [{"charges": "+2/+1", "above_valence_band_eV": 0.29, "below_conduction_band_eV": 3.2}, {"charges": "+1/0", "above_valence_band_eV": 0.98, "below_conduction_band_eV": 2.5}]}, "structure": {"cell": {"a": 2.845, "c": 16.943}, "sites": [["Cu", "3a", 0, 0, 0], ["Al", "3b", 0, 0, 0.5], ["O", "6c", 0, 0, 0.1098]], "relaxed_in": "r²SCAN", "starting_structure": "a calculated one from the Materials Project"}, "ground_state": {"method": "r²SCAN", "program": "our DFT code", "energy_above_hull_meV_per_atom": 0, "magnetic_order": "none"}, "notes_on_the_results": {"notes": ["VASP then ran HSE06 on three of the defect's structures and on the perfect cell, with the atoms held. Those are the states that were stable in r²SCAN or might become so, and the hybrid hasn't tested any other charge. The valence-band top is the perfect cell's highest level, moved by r²SCAN's step from its k-point to the true top, and the gap of 3.5 eV is HSE06's by our DFT code.", "As the Fermi level rises through the gap, the defect's charge goes from +2 to +1, then 0. (+2/+1) lies 0.29 eV above the valence-band top and 3.20 eV below the conduction-band bottom. (+1/0) lies 0.98 eV above the valence-band top and 2.50 eV below the conduction-band bottom. No negative state was found to be stable in the gap.", "Counting from the valence-band top, the study from r²SCAN's energies, in the same gap, has (+2/+1) at 0.50 eV; (+1/0) at 1.10 eV.", "At a charge of +2, its nearest Cu (at first 1.86 Å away) moves by under 0.05 Å on average, and its 3 nearest Al (at first 1.90 Å away) move about 0.2 Å outwards. At a charge of +1, with one unpaired electron and 37% of the atoms' spin on four Cu, its nearest Cu (at first 1.86 Å away) moves about 0.15 Å inwards, and its 3 nearest Al (at first 1.90 Å away) move about 0.1 Å outwards. At a charge of 0, its nearest Cu (at first 1.86 Å away) moves about 0.4 Å inwards, and its 3 nearest Al (at first 1.90 Å away) move by under 0.05 Å on average.", "No run was made at a negative charge, since the search stops where PBEsol shows no level of the defect's own for more electrons, so such a state isn't ruled out. That near the valence-band top, and at so high a charge, (+2/+1) may not lie in the gap at all, given the error of the correction for the cell's size.", "HSE06 often makes so wide a gap too narrow, by a few tenths of an eV or, in the widest, by over 2 eV, so levels may lie further from one edge or both than is given, and one just inside the true gap may be missed."]}, "run_times": {"this_property": ["Our DFT code, r²SCAN single point (4 atoms, 256 k-points): 4 s on 4 vCPUs (Intel Xeon).", "Our DFT code, HSE06 single point with band energies (4 atoms, 256 k-points, bands at 5 k-points): 23 s on 16 vCPUs (AMD EPYC).", "Our DFT code, r²SCAN single point with band energies (4 atoms, 500 k-points, bands at 4 k-points): 5 s on 4 vCPUs (AMD EPYC).", "Our DFT code, r²SCAN DFPT Γ-point phonons, permittivity and Born charges with their ground state (4 atoms, 400 k-points, further k-points of its own for the field's response): 13 s on 4 vCPUs (AMD EPYC).", "pydefect, finite-size charge corrections, 8 runs: 2 s each on 4 vCPUs, summing to 16 s.", "Its runs, timed or not, include those on the perfect crystal, and the semilocal search for the defect's structures."]}}